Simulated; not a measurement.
{"formula": "CaPtAgGa2", "space_group": "P4/nmm", "property": "relaxed structure and formation energy", "method": {"name": "r²SCAN", "program": "dft", "known_error": "On alloys and other crystals with few anions or none in our tests, it missed measured formation enthalpies by 0.05 eV per atom and volumes by 1.5% on average. Its competing phases and elements may have used any of our builds. Put on one zero, their energies agreed within 0.13 meV per atom in nine of ten, but about one magnetic run in fifty ended in another state."}, "notes": ["A learned potential took the relaxation's first steps, and DFT finished it. No distortion of lower symmetry was looked for, except any that an order of spins or orbitals brings, so the crystal may be unstable against one.", "The values with spin–orbit coupling rest on a further run, with no atom moved. All the others leave it out.", "The hull is built from a list of measured and predicted phases of these elements, in the same method. Most of those were relaxed by a learned potential and then loosely by DFT, which in a few left the potential's cell as it was.", "In our tests the cohesive energies of 22 transition metals missed by 0.4 eV per atom on average, and a compound carries its elements' errors in proportion.", "The states at the Fermi level are averaged over about 0.1 eV.", "A label such as Ga1 counts that element's sites, in the structure's order.", "The formation energy is relative to fcc Ca, fcc Pt, fcc Ag and α-Ga.", "Our list of phases has no other structure of this formula, so none was compared."], "structure": {"origin_choice": 2, "cell": {"a": 4.26, "c": 10.816}, "sites": [["Ca", "2c", 0.25, 0.25, 0.262], ["Pt", "2c", 0.25, 0.25, 0.6274], ["Ag", "2a", 0.75, 0.25, 0], ["Ga", "2b", 0.75, 0.25, 0.5], ["Ga", "2c", 0.25, 0.25, 0.8543]], "relaxed_in": "r²SCAN", "before_relaxation": {"source": "a calculated one from the Open Quantum Materials Database", "space_group": "P4/nmm", "origin_choice": 2, "cell": {"a": 4.337, "c": 10.766}, "sites": [["Ca", "2c", 0.25, 0.25, 0.263], ["Pt", "2c", 0.25, 0.25, 0.626], ["Ag", "2a", 0.75, 0.25, 0], ["Ga", "2b", 0.75, 0.25, 0.5], ["Ga", "2c", 0.25, 0.25, 0.8546]]}}, "values": {"formation_energy_eV_per_atom": -0.659, "energy_above_hull_meV_per_atom": 24, "cohesive_energy_eV_per_atom": 3.92, "band_gap_eV": 0.0, "states_at_fermi_level_per_eV_per_atom": 0.48, "unenhanced_sommerfeld_coefficient_mJ_per_K2_per_mol_of_atoms": 1.12, "density_g_per_cm3": 8.16, "volume_Å3_per_atom": 19.63, "magnetic_order": "none", "formation_energy_with_spin_orbit_eV_per_atom": -0.649, "band_gap_with_spin_orbit_eV": 0.0, "states_at_fermi_level_with_spin_orbit_per_eV_per_atom": 0.48, "dimensions_of_bonding": 3, "is_polar": false, "nearest_neighbours_Å": {"Pt–Ga": 2.45, "Ag–Ga": 2.65, "Ca–Pt": 3.24}, "neighbours": {"Ca": "4 Pt at 3.24 Å, 8 Ga (4 at 3.26 and 4 at 3.34 Å) and 4 Ag at 3.55 Å", "Pt": "5 Ga (1 at 2.45 and 4 at 2.54 Å) and 4 Ca at 3.24 Å", "Ag": "4 Ga at 2.65 Å, 4 Ag at 3.01 Å and 4 Ca at 3.55 Å [distorted cuboctahedron]", "Ga1": "4 Pt at 2.54 Å, 4 Ga at 3.01 Å and 4 Ca at 3.34 Å [distorted cuboctahedron]", "Ga2": "1 Pt at 2.45 Å, 4 Ag at 2.65 Å and 4 Ca at 3.26 Å"}, "lowest_mixture_of_other_formulas": [{"formula": "CaPtGa2", "space_group": "Cmcm", "share_of_atoms": 0.8, "formation_energy_eV_per_atom": -0.853, "structure_is_by_analogy": true}, {"formula": "Ag", "share_of_atoms": 0.2}], "energy_above_that_mixture_meV_per_atom": 24}, "notes_on_the_results": {"notes": ["No lower state came from starting with parallel spins."]}, "run_times": {"relaxation_and_ground_state": ["The learned potential PET-MAD, first guess at the structure, which DFT may not use (10 atoms): 11 s on 4 vCPUs (AMD EPYC).", "r²SCAN single point, 5 runs (10 atoms): from 13 s (192 k-points, light settings) to 18 s (432 k-points) on 4 vCPUs (AMD EPYC), summing to 78 s.", "r²SCAN relaxation, 2 runs (10 atoms): 10 s (196 k-points, 5 steps) and 21 s (432 k-points, 4 steps) on 16 vCPUs (AMD EPYC).", "r²SCAN single point with band energies (10 atoms, 256 k-points, bands at 130 k-points): 15 s on 16 vCPUs (AMD EPYC).", "r²SCAN single point with density of states (10 atoms, 147 k-points, 1,176-point k-mesh for the density of states): 10 s on 16 vCPUs (AMD EPYC).", "r²SCAN+SOC single point with density of states (10 atoms, 147 k-points, 1,176-point k-mesh for the density of states): 31 s on 16 vCPUs (AMD EPYC).", "Together these used 29 vCPU-minutes."]}}